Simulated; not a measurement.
{"formula": "La5MgCo2", "space_group": "Immm", "property": "electric field gradients and quadrupole couplings", "method": {"name": "r²SCAN", "program": "dft", "known_error": "In our tests on 74 crystals, 83 quadrupole couplings of various elements lay typically 10% from the measured ones, and within 25% four times in five, though small ones can be far off."}, "notes": ["The gradients are for atoms at rest. Vzz is the tensor's principal value of largest size. A coupling is the size of eQVzz/h, for the isotope's tabulated quadrupole moment Q (Stone, IAEA, INDC(NDS)-0833, 2021). A site's number counts its element's sites in the structure's order.", "The remaining notes are on the crystal's structure and ground state.", "r²SCAN puts the magnetic metals Cr, Fe and Co too low in energy beside many of their compounds, so one that has been made can seem unstable, most of all where that element is among its competing phases."], "caution": "Some of these results are doubtful; see the notes after them.", "structure": {"cell": {"a": 4.159, "b": 7.353, "c": 15.228}, "sites": [["La", "2a", 0, 0, 0], ["La", "8l", 0, 0.2457, 0.3447], ["Mg", "2d", 0.5, 0, 0.5], ["Co", "4i", 0, 0, 0.1774]], "relaxed_in": "r²SCAN", "starting_structure": "a calculated one from the Alexandria database"}, "values": {"sites": {"La1": {"Vzz_1e21_V_per_m2": 11.4, "asymmetry": 0.27, "isotope": "139La", "quadrupole_coupling_size_MHz": 56.7, "highest_NQR_line_MHz": 12.1}, "La2": {"Vzz_1e21_V_per_m2": 3.94, "asymmetry": 0.62, "isotope": "139La", "quadrupole_coupling_size_MHz": 19.6, "highest_NQR_line_MHz": 4.04}, "Mg": {"Vzz_1e21_V_per_m2": 0.8, "asymmetry": 0.85, "isotope": "25Mg", "quadrupole_coupling_size_MHz": 3.83, "highest_NQR_line_MHz": 1.04}, "Co": {"Vzz_1e21_V_per_m2": 1.93, "asymmetry": 0.02, "Vzz_axis": "along a", "isotope": "59Co", "quadrupole_coupling_size_MHz": 19.6, "highest_NQR_line_MHz": 4.19}}}, "ground_state": {"method": "r²SCAN", "program": "dft", "energy_above_hull_meV_per_atom": 115, "magnetic_order": "none"}, "notes_on_the_results": {"notes": ["By Löwdin's projections, Co's d orbitals hold 7.99 electrons, and dxy + dx²−y² − (dxz + dyz)/2 − dz² is +0.01, with z along the axis of Vzz. These counts move charge from anions to cations, so they compare only between sites with like neighbours, and to about 0.03 electron. A positive imbalance makes Vzz more positive, but uneven p orbitals, which aren't counted, often outweigh it.", "At La1, La2 and Mg, a coarser mesh of k-points may change the gradient by up to a quarter, or by 0.04 × 10²¹ V/m² where it is small.", "Where the asymmetry is near 1, Vzz's sign and axis say little."]}, "run_times": {"this_property": ["r²SCAN single point with electric field gradients, 2 runs (8 atoms): 14 s (1,024 k-points) and 21 s (1,728 k-points) on 16 vCPUs (AMD EPYC).", "r²SCAN single point (8 atoms, 432 k-points): 23 s on 4 vCPUs (AMD EPYC).", "Together these used 11 vCPU-minutes."]}}